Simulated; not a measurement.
{"formula": "Y5Ag", "space_group": "P4/mmm", "property": "Bader charges", "method": {"name": "r²SCAN, with Bader's analysis of the density", "program": "our DFT code", "known_error": "In our tests on over 100 crystals, our DFT code's and VASP's mean charges of an element differed by 0.01 e in the median, and by about 0.3 e at most, in perchlorates, where our DFT code's match a calculation with all the electrons."}, "notes": ["A Bader charge is not an oxidation state: in a salt it's usually smaller, and in an alloy it also counts how the atoms share the space.", "Our own script averages the atoms' charges, and gives any maximum of the density on a bond between two like atoms of a non-metal or metalloid to those atoms.", "Electrons between the atoms, as in an electride, count as an atom's unless the density has a maximum there.", "The remaining notes are on the crystal's structure and ground state.", "r²SCAN can give a metal moments that are too large, or that the real one lacks, and can choose the wrong order."], "caution": "Some of these results are doubtful; see the notes after them.", "structure": {"cell": {"a": 3.674, "c": 13.487}, "sites": [["Y", "1a", 0, 0, 0], ["Y", "2g", 0, 0, 0.3668], ["Y", "2h", 0.5, 0.5, 0.1861], ["Ag", "1d", 0.5, 0.5, 0.5]], "relaxed_in": "r²SCAN", "starting_structure": "a calculated one from the Alexandria database"}, "values": {"mean_charges_e": {"Y": null, "Ag": -1.75}, "mean_basin_volumes_Å3": {"Y": 28.7, "Ag": 33.3}, "electrons_outside_the_atoms_per_formula_unit": null}, "ground_state": {"method": "r²SCAN", "program": "our DFT code", "energy_above_hull_meV_per_atom": 49, "magnetic_order": "ferrimagnetic"}, "notes_on_the_results": {"notes": ["The density has maxima away from the nuclei, whose 0.52 electrons per formula unit belong to no atom.", "Some are so faint that a small change of the density could remove them. Y has +0.45 e with them and about +0.35 without, so its charge is not settled.", "The basins leave out 3% of the cell, where the density is under 0.001 electrons per bohr³ or belongs to no atom."]}, "run_times": {"this_property": ["Our DFT code, r²SCAN single point with Bader charges (6 atoms, 484 k-points, spin-polarised): 94 s on 4 vCPUs (AMD EPYC)."]}}